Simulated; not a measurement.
{"formula": "Rb3Tl2Br5", "space_group": "C2/m", "property": "relaxed structure and formation energy", "method": {"name": "r²SCAN+rVV10", "program": "our DFT code"}, "notes": ["A learned potential took the relaxation's first steps, and DFT finished it. No distortion of lower symmetry was looked for, except any that an order of spins or orbitals brings, so the crystal may be unstable against one.", "The values with spin–orbit coupling rest on a further run, with no atom moved. All the others leave it out. In our tests on six compounds, our DFT code and VASP differed by 0.01 eV per atom on average in the coupling's effect on the formation energy.", "The hull is built from a list of measured and predicted phases of these elements, in the same method. Most of those were relaxed by a learned potential and then loosely by DFT, which in a few left the potential's cell as it was.", "Without spin–orbit coupling, which lowers free atoms of Tl, Pb, Bi and Po, the cohesive energy is too high.", "A label such as Rb1 counts that element's sites, in the structure's order.", "The formation energy is relative to bcc Rb, hcp Tl and solid Br₂.", "Our list of phases has no other structure of this formula, so none was compared.", "Without spin–orbit coupling, the gap in r²SCAN+rVV10 of a halide of Tl or Pb is typically about 10% too narrow.", "With spin–orbit coupling a gap in r²SCAN+rVV10 is usually too narrow, so it needn't be nearer the real one than the gap without."], "values": {"formation_energy_eV_per_atom": -1.555, "energy_above_hull_meV_per_atom": 18, "cohesive_energy_eV_per_atom": 3.02, "band_gap_eV": 3.68, "gap_is_direct": false, "least_direct_gap_eV": 3.71, "density_g_per_cm3": 4.61, "volume_Å3_per_atom": 38.36, "magnetic_order": "none", "formation_energy_with_spin_orbit_eV_per_atom": -1.519, "band_gap_with_spin_orbit_eV": 3.37, "least_direct_gap_with_spin_orbit_eV": 3.4, "dimensions_of_bonding": 3, "is_polar": false, "nearest_neighbours_Å": {"Tl–Br": 3.33, "Rb–Br": 3.35}, "neighbours": {"Rb1": "6 Br (4 at 3.39 and 2 at 3.41 Å) [RbBr₆ octahedron]", "Rb2": "6 Br (1 at 3.35, 4 at 3.40 and 1 at 3.43 Å) [RbBr₆ octahedron]", "Tl": "6 Br (2 at 3.33 and 4 at 3.34 Å) [TlBr₆ octahedron]", "Br1": "4 Tl at 3.34 Å and 2 Rb at 3.35 Å", "Br2": "3 Tl (2 at 3.33 and 1 at 3.34 Å) and 3 Rb (2 at 3.40 and 1 at 3.41 Å)", "Br3": "1 Tl at 3.34 Å and 5 Rb (2 at 3.39, 2 at 3.40 and 1 at 3.43 Å)"}, "lowest_mixture_of_other_formulas": [{"formula": "RbBr", "space_group": "Pm-3m", "share_of_atoms": 0.6, "formation_energy_eV_per_atom": -1.985, "structure_is_from": "the Materials Project"}, {"formula": "TlBr", "space_group": "Pm-3m", "share_of_atoms": 0.4, "formation_energy_eV_per_atom": -0.954, "structure_is_from": "the Materials Project"}], "energy_above_that_mixture_meV_per_atom": 18}, "structure": {"cell": {"a": 15.809, "b": 4.779, "c": 11.651, "beta": 119.36}, "sites": [["Rb", "2a", 0, 0, 0], ["Rb", "4i", 0.2015, 0, 0.7955], ["Tl", "4i", 0.4014, 0, 0.5978], ["Br", "2c", 0, 0, 0.5], ["Br", "4i", 0.1973, 0, 0.3074], ["Br", "4i", 0.4009, 0, 0.1044]], "relaxed_in": "r²SCAN+rVV10", "before_relaxation": {"source": "a calculated one from the Alexandria database", "space_group": "C2/m", "cell": {"a": 16.18, "b": 4.887, "c": 11.932, "beta": 119.35}, "sites": [["Rb", "2a", 0, 0, 0], ["Rb", "4i", 0.2006, 0, 0.7955], ["Tl", "4i", 0.4011, 0, 0.5987], ["Br", "2c", 0, 0, 0.5], ["Br", "4i", 0.1978, 0, 0.3073], ["Br", "4i", 0.4013, 0, 0.1042]]}}, "notes_on_the_results": {"notes": ["Through its 6 Br, Tl shares edges with 5 Tl, and corners with 2 Tl (Tl–Br–Tl 180°). That count leaves out Rb.", "The RbBr in the mixture lies 3 meV per atom below its usual form, which is in space group Fm-3m (COD 9009737).", "The relaxed crystal is itself among the listed phases, one from Alexandria.", "No moments survive from a start with parallel spins.", "The band gap is indirect, from the zone-boundary point k = (0.5, 0.5, 0) to the zone-boundary point k = (1, 0, 0). The least direct gap lies at the zone-boundary point k = (1, 0, 0). Here k is in the reciprocal axes of the conventional cell."], "on_the_method": {"known_error": "On compounds with a large volume per atom in our tests, it missed measured formation enthalpies by 0.06 eV per atom and volumes by 1.7% on average. Its competing phases and elements may have used any of our builds. Put on one zero, their energies agreed within 0.13 meV per atom in nine of ten, but about one magnetic run in fifty ended in another state."}}, "run_times": {"relaxation_and_ground_state": ["The learned potential PET-MAD, first guess at the structure, which DFT may not use (10 atoms): 9 s on 4 vCPUs (Intel Xeon).", "Our DFT code, r²SCAN+rVV10 single point, 2 runs (10 atoms): 9 s (24 k-points) and 24 s (30 k-points, spin-polarised) on 4 vCPUs (Intel Xeon).", "Our DFT code, r²SCAN+rVV10 relaxation, 2 runs (10 atoms): 5 s (108 k-points, 2 steps) and 11 s (30 k-points, 5 steps) on 16 vCPUs.", "Our DFT code, r²SCAN+rVV10 single point with band energies (10 atoms, 30 k-points, bands at 65 k-points): 12 s on 16 vCPUs (Intel Xeon).", "Our DFT code, r²SCAN+rVV10 single point with band energies (10 atoms, 30 k-points, bands at 28 k-points): 20 s on 4 vCPUs (Intel Xeon).", "Our DFT code, r²SCAN+rVV10+SOC single point with band energies, 2 runs (10 atoms, 24 k-points): 7 s (with a search for the band edges over many further k-points) and 11 s (bands at 9 k-points) on 16 vCPUs.", "Together these used 16 vCPU-minutes."]}}